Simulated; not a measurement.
{"formula": "TiV2Al3", "space_group": "Cmmm", "property": "magnetic moments under pressure", "method": {"name": "r²SCAN, from cells of slightly less and more volume with the shape and atoms relaxed, at 0 K", "program": "our DFT code", "known_error": "In our tests of r²SCAN on three strongly magnetic metals, the net moment's fall with pressure was within 12% of the measured one in two of them, but three times too small in YFe₂, and in 29 crystals whose d ln m/d ln V was 1 or more, another meta-GGA found no magnetic order in half, and typically differed by a factor of two in the rest."}, "notes": ["r²SCAN can give V, Cr or Mn moments that are too large, or that the real metal lacks, and may then make it far too soft. In one test, on ten metals in which a third or more of the atoms were of those elements and had at least 1 μB, three bulk moduli were 24 to 43% below the measured ones, and the rest within 18%.", "The remaining notes are on the crystal's structure and ground state.", "r²SCAN's large moments on V made several metals' volumes over 5% too large in our tests."], "caution": "The crystal's structure or ground state is in some doubt; see the notes after the results.", "values": {"log_moment_slope_with_log_volume": 2.12, "hydrostatic_bulk_modulus_GPa": 116}, "structure": {"cell": {"a": 3.949, "b": 11.65, "c": 3.961}, "sites": [["Ti", "2a", 0, 0, 0], ["V", "4i", 0, 0.3261, 0], ["Al", "2c", 0.5, 0, 0.5], ["Al", "4j", 0, 0.1668, 0.5]], "relaxed_in": "r²SCAN", "starting_structure": "a calculated one from the Alexandria database"}, "ground_state": {"method": "r²SCAN", "program": "our DFT code", "energy_above_hull_meV_per_atom": 20, "magnetic_order": "antiferromagnetic"}, "repeats": [{"of": "a calculation under pressure", "report": ["This is VASP's calculation of the response to pressure, in r²SCAN, after the crystal was relaxed again.", "Under pressure: with 2% less and more volume (steps of 0.02 in ln V), and the shape and atoms relaxed, in the same magnetic order, the pressure changes by +2.47 and −2.21 GPa, which is a bulk modulus of 117 GPa.", "The integral of the spin density's size, which is 0.88 μB per atom, changes by −4.31% when squeezed and by +4.26% when stretched, so d ln m/d ln V is 2.14.", "To allow for noise, this repeat takes a kink 1.5 times as large as a first run would. It may leave a strained cell's shape less fully relaxed."], "run_times": {"this_calculation": ["The learned potential PET-OMat, finite-difference Hessian to precondition DFT's relaxation, 4 runs (12 atoms): 8 to 12 s each on 4 vCPUs (Intel Xeon), summing to 36 s."]}}], "notes_on_the_results": {"notes": ["With 2% less and more volume (steps of 0.02 in ln V), and the shape and atoms relaxed, in the same magnetic order, the pressure changes by +2.42 and −2.22 GPa, which is a bulk modulus of 116 GPa. Each 1% of volume changes a by 0.40%, b by 0.29% and c by 0.30%.", "The integral of the spin density's size, which is 0.88 μB per atom, changes by −4.26% when squeezed and by +4.20% when stretched, so d ln m/d ln V is 2.12.", "The remaining notes are on the crystal's structure and ground state.", "Only some starts reach its moments, and DFT often gives such a metal moments that the real one lacks, so this one's may not be real."]}, "run_times": {"this_property": ["Our DFT code, r²SCAN relaxation in a fixed cell, 6 runs (12 atoms, 540 k-points, spin-polarised): from 13 s (2 steps) to 23 s (4 steps) on 16 vCPUs (AMD EPYC), summing to 1.9 min."]}}